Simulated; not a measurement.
{"material": "amorphous Si₅₇Ca₄₃ oxynitride with 31% N", "nominal_atomic_percent": {"Ca": 18.23, "N": 17.86, "O": 39.75, "Si": 24.16}, "how_its_cells_were_made": "The learned potential PET-MAD-S 1.6 cooled 6 melts of about 101 atoms (starting temperature 3600 to 4200 K) at 78 to 92 K/ps, with its pressure corrected to DFT's, to 45% of their starting temperature, and then to 300 K in a few ps. VASP, in r²SCAN+rVV10 without spin, then relaxed each glass's atoms and volume at 0 K. Springs kept the hot anions from pairing. So fast a quench leaves more disorder than a real glass has, and the composition may really crystallise or unmix.", "cells": 6, "density": {"method": "The volume that VASP's r²SCAN+rVV10 gave after the learned potential's quench.", "known_error": "It was 4% from the measured density (root mean square) in 45 oxide glasses and dense films.", "g_per_cm3": 2.89}, "thermal_conductivity": {"method": "Calculated by the harmonic theory of Allen and Feldman, in r²SCAN+rVV10 without spin, by our plane-wave PAW DFT code. That relaxed each cell's atoms again at its volume, to 0.003 eV/Å, and found its force constants by perturbation theory, at 500 eV and Γ. They were interpolated to 4×4×4 wavevectors, with the long-ranged forces of the Born charges. A mode's diffusivity sums its couplings to the others by the heat flux, and we gave that sum's delta function a Gaussian's standard deviation of 1.3 meV, which is four spacings of the lower half of the modes. The modes have Bose–Einstein statistics, and the structure is frozen at every temperature. Anharmonicity, the long free paths of sound waves, any electrons' heat and a film's interfaces are left out.", "known_error": "It usually reads low, and it failed its check on films. For about 55 bulk oxide glasses at room temperature, it gave a median 0.8 of the measured value, and 0.65 to 1.1 for eight in ten. About a quarter of those were measured as diffusivities, which we multiplied by our own heat capacities. For 19 oxide and nitride films the median was 0.8 too, but that range was 0.5 to 1.6, and it predicted the changes between one laboratory's films no better than assuming none. In–Zn and In–Ga–Zn oxides read 0.45 to 0.75, and no oxide of Hf or Zr could be checked. Other temperatures are nearly unchecked, and the cold values can be much lower still, as Si₃N₄'s was at 100 K.", "numerical_tests": "In tests on three to fourteen oxide cells each, other k-points, a higher cutoff or HSE06 moved the value at 300 K by under 2%. Twice the atoms moved Al₂O₃'s by 2%, and SiO₂'s by −1 ± 8%. VASP's force constants, with our own sum, agreed within 3% in two cells.", "at_300_k_w_per_m_k": 0.885, "its_standard_error_over_the_cells": 0.02, "by_cell_at_300_k_w_per_m_k": {"1": 0.83, "2": 0.901, "3": 0.893, "4": 0.956, "5": 0.837, "6": 0.894}, "thermal_diffusivity_at_300_k_mm2_per_s": 0.428, "by_temperature_w_per_m_k": {"100 K": 0.456, "150 K": 0.632, "200 K": 0.747, "250 K": 0.827, "300 K": 0.885, "400 K": 0.961, "500 K": 1.01, "600 K": 1.04}}, "minimum_thermal_conductivity": {"method": "Cahill and Pohl's formula, for comparison, with the speeds of sound from Voigt's averages of VASP's r²SCAN+rVV10 elastic constants. For those a learned potential proposed how the ions follow a strain.", "known_error": "For about 75 oxides and nitrides, the value at 300 K was a median 1.0 times the measured one, and 0.7 to 1.6 for eight in ten. Such cells' Young's moduli average about a fifth under the measured ones, so the speeds are probably a tenth low.", "longitudinal_and_transverse_speeds_km_per_s": [6.63, 3.61], "at_300_k_w_per_m_k": 1.1, "at_high_temperature_w_per_m_k": 1.4}, "thermodynamics": {"method": "Our harmonic sums over the same r²SCAN+rVV10 modes of our DFT code, at constant volume.", "known_error": "They weren't checked against measurements. They leave out anharmonicity, expansion, the glass transition and the configurational entropy.", "heat_capacity_j_per_g_k": {"100 K": 0.266, "150 K": 0.418, "200 K": 0.54, "250 K": 0.638, "300 K": 0.716, "400 K": 0.828, "500 K": 0.9, "600 K": 0.948}, "vibrational_entropy_at_300_k_j_per_k_and_mole_of_atoms": 15.9, "zero_point_energy_mev_per_atom": 89.0}, "vibrations": {"method": "Our sums over the same harmonic r²SCAN+rVV10 modes and Allen–Feldman diffusivities of our DFT code, with the cells pooled. A participation ratio is 1 where all atoms share a mode's energy equally.", "known_error": "They weren't checked against measurements. In four cells of various glasses, VASP's wavenumbers agreed within about 5 cm⁻¹ (root mean square). So small a cell describes the lowest band poorly, and overstates a localised mode's participation ratio.", "columns": ["per cent of the modes", "their mean diffusivity in mm²/s", "per cent of the conductivity at 300 K", "their mean participation ratio at Γ", "per cent of the infrared intensity at Γ, by the Born charges of every cell"], "by_wavenumber_per_cm": {"0 to 100": [5.2, 0.883, 16.1, 0.26, 0.8], "100 to 200": [15.3, 0.608, 31.5, 0.35, 3.8], "200 to 300": [15.7, 0.471, 23.4, 0.41, 6.6], "300 to 400": [13.4, 0.331, 12.6, 0.43, 6.3], "400 to 500": [11.8, 0.28, 8.1, 0.4, 9.6], "500 to 600": [7.6, 0.228, 3.6, 0.34, 6.5], "600 to 700": [5.0, 0.132, 1.1, 0.21, 3.9], "700 to 800": [5.4, 0.143, 1.0, 0.2, 9.7], "800 to 900": [6.0, 0.126, 0.8, 0.16, 16.3], "900 to 1000": [7.3, 0.168, 1.0, 0.16, 19.9], "1000 to 1100": [5.2, 0.211, 0.7, 0.13, 11.8], "1100 to 1200": [2.0, 0.162, 0.1, 0.06, 4.1], "1200 to 1300": [0.2, 0.049, 0.0, 0.02, 0.5]}}, "dielectric_response": {"method": "Perturbation theory in r²SCAN+rVV10 by our DFT code, on a shifted 2×2×2 mesh, with the ions' part from the harmonic modes at Γ. One soft mode can dominate that part in a cell, so these are medians over every cell.", "known_error": "These weren't themselves checked against measurements. In 356 oxide cells both constants were a median 2% above those of a method in VASP, whose static constant erred by about 25% against measured oxides. That one was 1.6 to 1.8 times too high for five of nine films with much La or Zr, and only 0.4 to 0.6 of the four highest measured constants, those of Nb₂O₅, SrTa₂O₆, LaLuO₃ and a bismuth borate.", "electronic_dielectric_constant": 3.11, "static_dielectric_constant": 10.0, "mean_born_charges_e": {"Ca": 2.38, "N": -2.23, "O": -1.91, "Si": 3.02}}, "run_times": ["r²SCAN+rVV10 relaxation, perturbation theory with a field and Allen–Feldman sums in our DFT code, 6 runs (99 to 102 atoms): 416 to 801 s each on 16 vCPUs (AMD EPYC)."]}